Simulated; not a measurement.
{"formula": "CaGe2S4", "space_group": "Pnma", "property": "relaxed structure and formation energy", "method": {"name": "r²SCAN", "program": "dft", "known_error": "On compounds other than oxides and halides in our tests, it missed measured formation enthalpies by 0.06 eV per atom and volumes by 1.6% on average. Its competing phases and elements may have used any of our builds. Put on one zero, their energies agreed within 0.13 meV per atom in nine of ten, but about one magnetic run in fifty ended in another state."}, "notes": ["A learned potential took the relaxation's first steps, and DFT finished it. No distortion of lower symmetry was looked for, except any that an order of spins or orbitals brings, so the crystal may be unstable against one.", "The hull is built from a list of measured and predicted phases of these elements, in the same method. Most of those were relaxed by a learned potential and then loosely by DFT, which in a few left the potential's cell as it was.", "A label such as Ge1 counts that element's sites, in the structure's order.", "The formation energy is relative to fcc Ca, diamond Ge and orthorhombic S₈.", "Our list of phases has no other structure of this formula, so none was compared.", "The gap in r²SCAN is typically 20 to 30% too narrow, by our tests."], "structure": {"cell": {"a": 13.712, "b": 7.976, "c": 6.215}, "sites": [["Ca", "4c", 0.2297, 0.25, 0.4836], ["Ge", "4a", 0, 0, 0], ["Ge", "4c", 0.4136, 0.25, 0.9038], ["S", "4c", 0.0624, 0.25, 0.7423], ["S", "4c", 0.4119, 0.25, 0.2574], ["S", "8d", 0.1612, 0.5313, 0.2523]], "relaxed_in": "r²SCAN", "before_relaxation": {"source": "a calculated one from the Alexandria database", "space_group": "Pnma", "cell": {"a": 13.806, "b": 8.047, "c": 6.25}, "sites": [["Ca", "4c", 0.2293, 0.25, 0.4842], ["Ge", "4a", 0, 0, 0], ["Ge", "4c", 0.4131, 0.25, 0.9047], ["S", "4c", 0.062, 0.25, 0.7421], ["S", "4c", 0.4112, 0.25, 0.2597], ["S", "8d", 0.1618, 0.5317, 0.2514]]}}, "values": {"formation_energy_eV_per_atom": -0.917, "energy_above_hull_meV_per_atom": 59, "cohesive_energy_eV_per_atom": 4.01, "band_gap_eV": 1.66, "gap_is_direct": false, "least_direct_gap_eV": 1.93, "density_g_per_cm3": 3.06, "volume_Å3_per_atom": 24.28, "magnetic_order": "none", "dimensions_of_bonding": 3, "is_polar": false, "nearest_neighbours_Å": {"Ge–S": 2.2, "Ca–S": 2.8}, "neighbours": {"Ca": "6 S at 2.80 to 2.87 Å [CaS₆ octahedron, angles 76 to 105°]", "Ge1": "6 S (2 at 2.70, 2 at 2.72 and 2 at 2.78 Å) [GeS₆ octahedron, angles 81 to 99°]", "Ge2": "4 S (1 at 2.20 and 3 at 2.23 Å) [GeS₄ tetrahedron, angles 103 to 115°]", "S1": "3 Ge (1 at 2.23 and 2 at 2.70 Å) and 1 Ca at 2.80 Å", "S2": "3 Ge (1 at 2.20 and 2 at 2.78 Å) and 1 Ca at 2.87 Å", "S3": "2 Ge at 2.23 and 2.72 Å and 2 Ca at 2.83 and 2.84 Å"}, "shortest_distances_of_other_pairs_Å": {"Ge–Ge": 3.42, "Ca–Ge": 3.63}, "lowest_mixture_of_other_formulas": [{"formula": "Ca2GeS4", "space_group": "Pnma", "share_of_atoms": 0.5, "formation_energy_eV_per_atom": -1.609, "structure_is_from": "the Materials Project"}, {"formula": "GeS2", "space_group": "P2_1/c", "share_of_atoms": 0.429, "formation_energy_eV_per_atom": -0.402, "structure_is_from": "the Materials Project"}, {"formula": "Ge", "share_of_atoms": 0.071}], "energy_above_that_mixture_meV_per_atom": 59}, "notes_on_the_results": {"notes": ["Through its 6 S, Ca shares edges with 3 Ge, and corners with 4 Ca (Ca–S–Ca 128°) and 8 Ge. Through its 6 S, Ge1 shares edges with 2 Ca and 4 Ge, and corners with 4 Ca and 2 Ge (Ge–S–Ge 123°). Through its 4 S, Ge2 shares edges with 1 Ca and 2 Ge, and corners with 4 Ca and 2 Ge (Ge–S–Ge 123°).", "No moments survive from a start with parallel spins.", "The band gap is indirect, from Γ to a point near k = (0, 0, 0.3). The least direct gap lies at a point near k = (0, 0, 0.23). Here k is in the reciprocal axes of the conventional cell."]}, "run_times": {"relaxation_and_ground_state": ["The learned potential PET-MAD, first guess at the structure, which DFT may not use (28 atoms): 11 s on 4 vCPUs (Intel Xeon).", "r²SCAN single point (28 atoms, 18 k-points, spin-polarised): 39 s on 4 vCPUs (AMD EPYC).", "r²SCAN single point (28 atoms, 60 k-points): 14 s on 16 vCPUs (AMD EPYC).", "r²SCAN relaxation (28 atoms, 18 k-points, 6 steps): 15 s on 16 vCPUs (AMD EPYC).", "r²SCAN single point with band energies, 2 runs (28 atoms, 18 k-points): 15 s (bands at 24 k-points) and 16 s (bands at 36 k-points) on 16 vCPUs (AMD EPYC).", "Together these used 19 vCPU-minutes."]}}